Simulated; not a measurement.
{"material": "amorphous SiO₂/largely crystalline HfO₂ with an oxide layer of 75% Ca and 25% Mg", "family": "dipole layers between amorphous silica and largely crystalline hafnia", "design": {"dopant": "Ca", "codopant": "Mg", "share": 25}, "added_cations_1e14_per_cm2": {"Ca": 5.44, "Mg": 1.81}, "method": "Learned potentials made this structure. NEP89 quenched the two films, and PET-MAD relaxed them, and then, with every mass set to 25 u, melted the middle of the stack at 5000 K, held it at 3200 K for 4.5 ps, cooled it to 1400 K in 9 ps and then to 100 K, and relaxed it. r²SCAN at 500 eV (PAW, Γ point, dipole correction) then relaxed it for up to 12 steps, towards 0.12 eV/Å. Atoms tagged 0 stayed where the potentials put them, and those tagged 2 moved as one body. The undoped stacks' and crystalline oxides' values were calculated beforehand in the DFT code, with the same PAW files. A threshold shift is the vacuum step of a blank, which is the same stack with a layer of HfO₂, less this stack's.", "check_against_measurements": "This method missed its check: for six elements, differences between mean shifts were 0.32 V off, where 0.25 was allowed and predicting no change gives 0.44. That supports a large change's direction, and not its size. The other quantities are unchecked. No measured shift was compared for Ca.", "limits": "There is no silicon channel, gate metal or fixed charge, and the layer was put at the interface by hand. The potentials have no explicit long-range electrostatics. PET-MAD's energies favour large dipoles more than r²SCAN's do, so it probably exaggerates differences between layers. The slab's free faces can set its gap. The melt's height is fixed by an assumed volume for each oxide, which the added thickness mostly repeats.", "note": "This is one small glass. Its step scatters from glass to glass by 0.6 to 1.2 V, depending on the layer, so only the mean of many is a prediction. A state's shares are as the DFT code divides it among the atoms, and another division would give other shares.", "zero_of_the_shifts": "The blank only adds HfO₂ to HfO₂, which should shift nothing, yet its vacuum step lies 0.26 ± 0.05 V from that of the stack with no layer, for an unknown cause. So the zero of these shifts is unsure by about that much, and those from the blank were mostly more negative than the measured ones.", "threshold_shift_of_all_cells_V": {"mean": -0.756, "standard_error": 0.079, "cells": 127, "mean_from_the_stack_with_no_layer": -0.495}, "r2SCAN": {"vacuum_step_hafnia_less_silica_eV": -1.627, "slab_gap_eV": 4.027, "highest_filled_state_shares": {"O": 0.94, "Si": 0.0, "Hf": 0.04, "Ca": 0.02, "Mg": 0.0}, "lowest_empty_state_shares": {"O": 0.41, "Si": 0.0, "Hf": 0.57, "Ca": 0.01, "Mg": 0.0}, "threshold_shift_V": 0.262, "largest_force_left_eV_per_angstrom": 0.1, "dopants": {"Ca": {"effective_coordination_number": 4.55, "oxygen_bond_angstrom": 2.368, "share_of_its_oxygens_on_Si": 0.38, "share_of_its_oxygens_on_Hf": 0.77}, "Mg": {"effective_coordination_number": 4.05, "oxygen_bond_angstrom": 1.998, "share_of_its_oxygens_on_Si": 0.5, "share_of_its_oxygens_on_Hf": 0.75}}, "Si_O_Si_bridges": 42, "oxygens_on_one_Si": 12, "O_O_bonds": 0}, "structure_from_the_learned_potentials": {"cell_angstrom": [10.5, 10.5, 29.0], "elements": "O O O O O Si Si O Si Si Si Si O O O O O O Si O O O Si O Si Si O Si Si O O O O O O Si O O O O Si O O O O Si Si Si O O O Si Si Si O O O O O O O Si O O O Si O O Si Si O O Hf O O O Hf Hf O O O O Hf O O Hf O O Hf O Hf O O O Hf O O O O O Hf Hf O O O O O O O Hf O O O O O O O Hf Hf Hf Hf O O O O O Hf O O Hf Hf O O Hf Hf O O Hf Hf O Hf Hf O O O Ca Ca O Mg Ca Ca O O O O O O Ca Mg Ca", "tags": "0001110111010010110000111011001110100011000101001010110000100111100011111221121121211121112222111222211222222112111211222111222222121121121112211111111111111111", "positions_angstrom": [[0.65, 7.372, 8.85], [7.923, 1.244, 9.079], [8.606, 9.774, 6.066], [3.577, 2.848, 10.793], [3.183, 9.929, 10.972], [8.068, 6.661, 10.179], [7.054, 9.508, 6.508], [6.872, 6.744, 11.272], [7.815, 2.846, 9.413], [5.447, 7.496, 11.515], [3.577, 5.791, 7.441], [4.758, 10.34, 11.324], [9.646, 9.429, 8.373], [1.666, 3.479, 5.514], [8.983, 7.988, 10.364], [0.365, 2.667, 7.612], [0.915, 3.81, 10.672], [4.307, 7.436, 10.336], [6.63, 6.561, 7.244], [2.725, 1.775, 7.135], [2.504, 6.864, 6.842], [7.392, 6.573, 8.688], [2.07, 2.946, 11.423], [4.672, 5.113, 10.741], [9.354, 2.985, 13.843], [6.426, 0.661, 8.816], [5.436, 0.598, 10.078], [9.867, 4.151, 11.096], [10.016, 9.482, 6.805], [9.395, 3.806, 5.741], [8.948, 2.968, 10.53], [9.149, 5.484, 10.507], [5.789, 9.096, 11.564], [0.58, 0.2, 6.622], [5.67, 1.89, 15.148], [1.262, 1.297, 7.625], [8.175, 3.65, 8.054], [7.003, 2.709, 5.815], [6.323, 3.248, 9.959], [4.741, 7.225, 12.965], [0.353, 3.848, 6.465], [1.536, 0.612, 9.054], [5.041, 6.431, 7.532], [5.58, 3.383, 12.513], [3.737, 4.37, 6.695], [1.195, 7.742, 15.381], [5.783, 1.675, 6.124], [3.136, 2.977, 6.13], [8.614, 1.684, 13.431], [4.432, 2.27, 5.397], [4.772, 0.605, 12.705], [7.929, 3.869, 6.467], [3.387, 6.038, 10.336], [1.746, 0.11, 10.554], [6.676, 9.743, 8.081], [6.801, 7.912, 6.339], [5.627, 1.62, 7.758], [6.175, 0.134, 5.682], [0.629, 8.559, 14.146], [0.434, 5.36, 7.082], [0.163, 8.031, 6.389], [10.269, 8.539, 9.577], [0.704, 9.344, 10.687], [9.8, 4.082, 12.716], [0.238, 6.413, 15.519], [0.928, 6.899, 7.295], [2.892, 5.455, 8.872], [7.207, 5.324, 6.357], [5.102, 3.598, 11.026], [1.846, 3.138, 14.475], [2.219, 6.24, 11.376], [1.82, 4.252, 15.657], [10.164, 4.604, 16.351], [1.562, 0.089, 21.59], [10.306, 8.194, 23.6], [3.089, 10.381, 16.299], [5.112, 6.961, 14.964], [3.309, 1.506, 22.074], [1.158, 8.424, 16.893], [6.643, 1.528, 19.973], [6.81, 0.136, 23.545], [0.08, 9.329, 19.32], [10.307, 6.754, 22.077], [2.845, 7.546, 15.198], [5.281, 8.366, 16.471], [8.477, 2.198, 19.106], [5.057, 7.869, 21.787], [10.429, 1.488, 19.964], [1.612, 0.086, 19.474], [4.436, 3.293, 17.363], [5.058, 9.342, 23.175], [8.569, 5.34, 21.591], [3.308, 0.136, 23.547], [8.555, 7.866, 21.789], [3.033, 4.916, 17.303], [1.604, 1.474, 18.034], [6.754, 9.375, 19.322], [6.804, 8.195, 23.603], [5.058, 2.62, 21.783], [6.81, 5.385, 23.546], [5.058, 4.091, 23.174], [0.982, 3.23, 19.058], [2.22, 3.539, 12.948], [10.311, 5.385, 23.55], [3.308, 5.387, 23.548], [3.309, 8.196, 23.601], [8.569, 0.089, 21.591], [1.56, 5.339, 21.591], [10.31, 0.134, 23.548], [8.475, 5.386, 19.292], [9.979, 2.872, 17.496], [8.559, 2.617, 21.788], [2.966, 6.772, 18.05], [0.932, 5.052, 17.928], [9.724, 3.875, 19.805], [1.558, 7.867, 21.79], [7.255, 3.796, 18.756], [3.351, 8.623, 17.076], [3.307, 6.756, 22.076], [6.806, 6.756, 22.077], [1.559, 9.341, 23.176], [5.444, 0.472, 17.642], [8.36, 0.752, 17.69], [4.506, 5.384, 15.921], [5.063, 0.093, 21.59], [10.31, 2.944, 23.598], [8.559, 9.34, 23.176], [6.807, 2.946, 23.6], [1.561, 2.617, 21.786], [1.561, 4.09, 23.175], [8.658, 8.546, 19.582], [3.311, 2.945, 23.6], [3.469, 1.315, 20.015], [5.101, 10.482, 19.552], [6.808, 1.507, 22.075], [9.964, 6.845, 19.809], [8.742, 5.581, 17.296], [8.562, 4.091, 23.175], [4.212, 1.547, 16.423], [7.243, 6.824, 19.935], [7.08, 9.746, 17.102], [10.31, 1.504, 22.074], [5.06, 5.342, 21.589], [2.832, 4.029, 19.159], [7.6, 9.542, 15.247], [8.66, 7.491, 15.395], [5.012, 3.451, 19.601], [8.712, 3.856, 15.066], [0.945, 7.081, 18.455], [10.452, 0.856, 16.505], [6.556, 4.166, 15.974], [3.006, 2.106, 14.826], [1.53, 1.387, 11.529], [3.336, 9.409, 19.023], [8.456, 8.354, 17.625], [6.887, 6.282, 14.967], [0.331, 2.51, 14.593], [6.893, 0.479, 13.699], [4.502, 2.278, 13.558], [2.28, 8.004, 12.585]]}, "structure_after_r2SCAN": {"cell_angstrom": [10.5, 10.5, 29.0], "elements": "O O O O O Si Si O Si Si Si Si O O O O O O Si O O O Si O Si Si O Si Si O O O O O O Si O O O O Si O O O O Si Si Si O O O Si Si Si O O O O O O O Si O O O Si O O Si Si O O Hf O O O Hf Hf O O O O Hf O O Hf O O Hf O Hf O O O Hf O O O O O Hf Hf O O O O O O O Hf O O O O O O O Hf Hf Hf Hf O O O O O Hf O O Hf Hf O O Hf Hf O O Hf Hf O Hf Hf O O O Ca Ca O Mg Ca Ca O O O O O O Ca Mg Ca", "tags": "0001110111010010110000111011001110100011000101001010110000100111100011111221121121211121112222111222211222222112111211222111222222121121121112211111111111111111", "positions_angstrom": [[0.65, 7.372, 8.85], [7.923, 1.244, 9.079], [8.606, 9.774, 6.066], [3.605, 2.746, 10.763], [3.203, 9.861, 10.907], [8.099, 6.597, 10.168], [7.054, 9.508, 6.508], [6.89, 6.617, 11.245], [7.826, 2.842, 9.408], [5.478, 7.395, 11.461], [3.577, 5.791, 7.441], [4.79, 10.225, 11.263], [9.646, 9.429, 8.373], [1.666, 3.479, 5.514], [8.982, 7.948, 10.365], [0.365, 2.667, 7.612], [0.975, 3.76, 10.686], [4.326, 7.352, 10.299], [6.63, 6.561, 7.244], [2.725, 1.775, 7.135], [2.504, 6.864, 6.842], [7.392, 6.573, 8.688], [2.114, 2.853, 11.415], [4.606, 5.038, 10.817], [9.401, 2.686, 13.752], [6.426, 0.661, 8.816], [5.444, 0.582, 10.075], [9.917, 4.083, 11.096], [10.016, 9.482, 6.805], [9.395, 3.806, 5.741], [9.007, 2.93, 10.472], [9.195, 5.439, 10.54], [5.845, 8.987, 11.431], [0.58, 0.2, 6.622], [5.784, 1.498, 15.092], [1.262, 1.297, 7.625], [8.175, 3.65, 8.054], [7.003, 2.709, 5.815], [6.344, 3.255, 9.974], [4.809, 7.144, 12.927], [0.353, 3.848, 6.465], [1.536, 0.612, 9.054], [5.041, 6.431, 7.532], [5.583, 3.286, 12.517], [3.737, 4.37, 6.695], [1.227, 7.348, 15.356], [5.783, 1.675, 6.124], [3.136, 2.977, 6.13], [8.648, 1.407, 13.284], [4.432, 2.27, 5.397], [4.839, 0.395, 12.688], [7.929, 3.869, 6.467], [3.366, 5.994, 10.35], [1.76, 0.056, 10.532], [6.676, 9.743, 8.081], [6.801, 7.912, 6.339], [5.627, 1.62, 7.758], [6.175, 0.134, 5.682], [0.625, 8.279, 14.215], [0.434, 5.36, 7.082], [0.163, 8.031, 6.389], [10.256, 8.524, 9.574], [0.692, 9.324, 10.679], [9.821, 3.881, 12.706], [0.293, 6.008, 15.458], [0.928, 6.899, 7.295], [2.892, 5.455, 8.872], [7.207, 5.324, 6.357], [5.1, 3.531, 11.037], [1.917, 2.808, 14.42], [2.204, 6.236, 11.384], [1.881, 3.854, 15.651], [10.242, 4.182, 16.301], [1.649, -0.432, 21.52], [10.393, 7.674, 23.53], [3.176, 9.956, 16.191], [5.164, 6.56, 14.874], [3.396, 0.985, 22.004], [1.246, 7.992, 16.881], [6.736, 1.044, 19.904], [6.897, -0.385, 23.475], [0.166, 8.824, 19.285], [10.394, 6.233, 22.007], [2.868, 7.16, 15.105], [5.347, 7.93, 16.379], [8.564, 1.73, 19.031], [5.144, 7.348, 21.716], [10.514, 1.006, 19.891], [1.672, -0.394, 19.397], [4.53, 2.858, 17.275], [5.145, 8.821, 23.105], [8.656, 4.82, 21.521], [3.395, -0.384, 23.476], [8.642, 7.346, 21.719], [3.117, 4.495, 17.255], [1.676, 0.998, 17.959], [6.823, 8.906, 19.258], [6.891, 7.674, 23.533], [5.145, 2.099, 21.713], [6.897, 4.864, 23.476], [5.145, 3.571, 23.104], [1.064, 2.764, 18.979], [2.285, 3.391, 12.955], [10.398, 4.865, 23.48], [3.395, 4.866, 23.478], [3.396, 7.676, 23.531], [8.656, -0.432, 21.521], [1.648, 4.818, 21.521], [10.397, -0.386, 23.478], [8.553, 4.903, 19.23], [10.072, 2.422, 17.412], [8.646, 2.097, 21.718], [3.058, 6.343, 17.996], [1.013, 4.618, 17.889], [9.797, 3.39, 19.733], [1.645, 7.346, 21.72], [7.34, 3.315, 18.67], [3.421, 8.202, 16.995], [3.394, 6.236, 22.006], [6.893, 6.235, 22.007], [1.646, 8.821, 23.106], [5.518, 0.034, 17.568], [8.472, 0.29, 17.618], [4.546, 4.975, 15.828], [5.15, -0.428, 21.52], [10.397, 2.424, 23.528], [8.646, 8.82, 23.106], [6.894, 2.425, 23.529], [1.648, 2.096, 21.716], [1.648, 3.57, 23.105], [8.72, 8.063, 19.53], [3.398, 2.424, 23.53], [3.553, 0.838, 19.947], [5.17, 10.009, 19.472], [6.894, 0.987, 22.005], [10.035, 6.353, 19.745], [8.822, 5.154, 17.243], [8.649, 3.57, 23.105], [4.305, 1.124, 16.324], [7.314, 6.335, 19.868], [7.166, 9.311, 17.047], [10.397, 0.983, 22.004], [5.146, 4.821, 21.519], [2.916, 3.553, 19.085], [7.7, 9.157, 15.196], [8.714, 7.072, 15.35], [5.088, 2.927, 19.516], [8.759, 3.473, 15.028], [1.026, 6.645, 18.427], [10.548, 0.411, 16.372], [6.626, 3.799, 15.965], [3.08, 1.763, 14.738], [1.551, 1.307, 11.539], [3.404, 8.958, 18.932], [8.527, 7.909, 17.569], [6.931, 5.885, 14.887], [0.392, 2.189, 14.471], [7.002, 0.068, 13.607], [4.645, 2.057, 13.544], [2.322, 7.943, 12.659]]}, "run_times": ["melt and quench of 2 cells with the learned potential PET-MAD, 64 runs (160 atoms): 1,933 to 5,438 s each on 4 vCPUs (AMD EPYC, Intel Xeon).", "r²SCAN relaxation, 127 runs (160 atoms): 93 to 488 s each on 16 vCPUs (AMD EPYC, Intel Xeon).", "HSE06 single point, 4 runs (160 atoms): 426 to 916 s each on 16 vCPUs (AMD EPYC, Intel Xeon)."]}